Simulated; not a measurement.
{"material": "bilayer SnP₂S₆", "family": "van der Waals bilayers", "design": {"layer": "SnP2S6"}, "joint": "bilayer SnP₂S₆", "method": "Two layers in vacuum, at 0 K, with their atoms and lattice relaxed in r²SCAN+rVV10 (PAW, 500 eV, and 700 eV for the lattice). They are also pressed up to 1.2 Å closer and relaxed again, and the lower minimum is kept. Stiffnesses are those between the layers' centres of mass, with each plane of atoms free to move as a whole, and that for shear is the mean of two directions. The parted layers keep the joint's lattice. Where a crystal has two unlike gaps that alternate, only one is calculated. Band gaps are found on a k-mesh, where any spin–orbit shift is r²SCAN's, and any shift to HSE06 is interpolated from a mesh that may be coarser. Energies and forces have no spin–orbit coupling or dipole correction. No other stacking, magnetic order or charge-density wave is sought.", "check_against_measurements": {"summary": "Against the shear modes of few-layer graphene, hBN and 18 stacks of chalcogenides, measured by Raman scattering or pump and probe, the mean shear stiffness was 38% off in a change between two of them, and it met the check's bar only without Bi₂Te₃ (Zhao et al., 2014), which had been set aside beforehand. It was too low in every case, and by 26 to 62% in the tellurides, among them MnBi₂Te₄ (Bartram et al., 2022), the only magnet or ternary, and one crystal's softer direction was threefold off (Froehlicher et al., 2017). Against breathing modes the normal stiffness was too low in 17 of 20 crystals, and most of its error is from Bi₂Te₃ and MnBi₂Te₄, whose measurements others contradict. The gap was 0.15 Å wider on average than 26 bulk crystals' (Crystallography Open Database), or 0.08 Å without the four whose outermost atoms are pnictogens. The work of separation missed its bar, and at 0.19 J/m² off in a change did no better than predicting none.", "properties": {"shear stiffness": {"bar": "met", "least_change_taken_as_resolved": "40%"}, "normal stiffness": {"bar": "missed, with an error in a change of 76% on all 20 crystals, against a bar of 28%, and 104% for predicting no change", "least_change_taken_as_resolved": "80%"}, "gap between the layers": {"bar": "missed, with an error in a change of 0.33 Å, against a bar of 0.15, and 0.64 for predicting no change", "least_change_taken_as_resolved": "0.35 Å"}}, "failed": {"work of separation": "an error in a change of 0.19 J/m², against a bar of 0.10 and 0.19 for predicting no change"}}, "start": "The layers began as they lie in a library's structure of the crystal, which a learned potential had relaxed. The library doesn't list that structure as measured. Their gap began at 3.53 Å. Once relaxed, they were pressed 1.2 Å closer and relaxed again, which led to the same energy, within 0.002 J/m².", "spins": "The calculation has no spin polarisation.", "k_mesh": [11, 11], "values": {"normal_stiffness_GPa_per_nm": 49.6, "breathing_mode_per_cm": 37.6, "breathing_mode_share_of_rigid_motion": 1.0, "shear_stiffness_GPa_per_nm": 12.5, "shear_modes_per_cm": [18.9, 18.9], "gap_between_outermost_nuclei_angstrom": 3.206, "nearest_atoms": "S–S", "nearest_distance_angstrom": 3.76, "work_of_separation_J_per_m2": 0.242, "rigid_pull_angstrom_and_J_per_m2": [[-0.3575, 0.0474], [-0.1775, 0.0097], [0.0025, 0.0], [0.1825, 0.0071], [0.3625, 0.0234], [0.5425, 0.0439], [0.7225, 0.0655], [0.9025, 0.0864], [1.0825, 0.1055]], "one_layer_as_it_lies_in_the_joint": {"method": "HSE06 plus r²SCAN's spin–orbit shift", "band_gap_eV": 2.36}, "bilayer": {"method": "HSE06 plus r²SCAN's spin–orbit shift", "band_gap_eV": 2.25}}, "structure_before_relaxing": {"lattice_angstrom": [[6.1646, 0.0, 0.0], [-3.0823, 5.3387, 0.0], [0.0, 0.0, 25.92]], "symbols": ["Sn", "S", "S", "S", "S", "S", "S", "P", "P", "Sn", "S", "S", "S", "S", "S", "S", "P", "P"], "positions_angstrom": [[0.0, 0.0, 9.521], [4.143, 0.132, 11.197], [3.979, 3.522, 11.197], [1.125, 1.685, 11.197], [2.031, 0.127, 7.853], [5.04, 1.696, 7.853], [2.176, 3.517, 7.853], [3.082, 1.78, 10.643], [3.082, 1.78, 8.411], [3.082, 1.78, 16.391], [1.061, 1.911, 18.067], [0.897, 5.302, 18.067], [-1.958, 3.464, 18.067], [-1.051, 1.906, 14.723], [1.957, 3.475, 14.723], [-0.906, 5.296, 14.723], [0.0, 3.559, 17.512], [0.0, 3.559, 15.28]], "layer": [0, 0, 0, 0, 0, 0, 0, 0, 0, 1, 1, 1, 1, 1, 1, 1, 1, 1]}, "structure": {"lattice_angstrom": [[6.0232, 0.0, 0.0], [-3.0116, 5.2163, 0.0], [0.0, 0.0, 25.92]], "symbols": ["Sn", "S", "S", "S", "S", "S", "S", "P", "P", "Sn", "S", "S", "S", "S", "S", "S", "P", "P"], "positions_angstrom": [[0.0, 0.0, 9.694], [4.034, 0.072, 11.356], [3.944, 3.458, 11.356], [1.057, 1.686, 11.356], [1.998, 0.073, 8.047], [4.961, 1.694, 8.047], [2.076, 3.449, 8.047], [3.012, 1.739, 10.817], [3.012, 1.739, 8.599], [3.012, 1.739, 16.215], [1.018, 1.813, 17.87], [0.932, 5.191, 17.87], [-1.95, 3.428, 17.87], [-1.012, 1.807, 14.562], [1.953, 3.437, 14.562], [-0.941, 5.189, 14.562], [0.0, 3.478, 17.323], [0.0, 3.478, 15.107]], "layer": [0, 0, 0, 0, 0, 0, 0, 0, 0, 1, 1, 1, 1, 1, 1, 1, 1, 1]}, "run_times": ["r²SCAN+rVV10 relaxation of the lattice in the DFT code, 2 runs (18 atoms): 116 to 307 s each on 16 vCPUs (AMD EPYC).", "r²SCAN+rVV10 relaxation, 3 runs (9 to 18 atoms): 13 to 31 s each on 16 vCPUs (AMD EPYC).", "r²SCAN+rVV10 single points, 9 runs (18 atoms): 72 to 698 s each on 16 vCPUs (AMD EPYC, Intel Xeon).", "r²SCAN+rVV10 band edges, 4 runs (9 to 18 atoms): 10 to 18 s each on 16 vCPUs (AMD EPYC).", "r²SCAN spin–orbit band edges (9 atoms): 21 s on 16 vCPUs (AMD EPYC).", "HSE06 band edges, 2 runs (9 to 18 atoms): 66 to 214 s each on 16 vCPUs (AMD EPYC).", "r²SCAN spin–orbit band edges (18 atoms): 30 s on 60 vCPUs (AMD EPYC)."]}